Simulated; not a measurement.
{"what": "Modifying a surface, as before an etch: added HCl, on a rearranged form of amorphous InGaZnO₄ with OH", "coverage": "8 HCl molecules in the cell, which is 6.9 per nm²", "series": "The coverage changes, through 1, 2, 4, 6 and 8 in the cell.", "method": "Plane-wave PAW DFT in our DFT code, with a smooth cutoff centred on 570 eV, a Γ-centred 2×2 mesh, a dipole correction, and Gaussian smearing of 0.02 eV, extrapolated to zero. Slabs and gases were relaxed in r²SCAN+rVV10. RPBE, rev-vdW-DF2 and HSE06 are single points on the r²SCAN+rVV10 structures and lattice, and of those only rev-vdW-DF2 has dispersion. The cell keeps the untreated lattice, so a modified layer can be strained. Energies have no zero-point, thermal or spin–orbit terms, and none is a barrier. Each slab's energy had a search for lower electronic states, spin-polarised ones included (a lighter one in HSE06). Each gas is the lowest of a few shapes, in each functional's own lowest spin, which needn't be the measured ground state.", "starting_surface": "Ga₁₂In₁₂Zn₁₂H₁₄O₅₅, over 116.4 Å². The slab was cut from a glass that the learned potential PET-MAD-S 1.6 quenched from the melt, and that r²SCAN+rVV10 relaxed to zero stress. Its lower part is held, and carries three split water molecules. That potential placed the water, and annealed the slab, and r²SCAN+rVV10 then chose among several forms. This is one patch of 1.2 nm² of one glass, whose sites differ from each other and from other patches'. All that, and any count in its name, describes the surface as it was first made. A further search with nothing added, on learned potentials and then in DFT, found a rearranged form, which is the start here. Its energy against the first, in eV a cell, is -0.44 in r²SCAN+rVV10, -0.20 in RPBE and -0.43 in rev-vdW-DF2. Back bonds broken: 3 Ga–O, 2 In–O and 1 Zn–O. New ones: 2 In–O, 1 Ga–O and 1 Zn–O. A real surface needn't have this form.", "search": "Basin hopping with short anneals, on the learned potentials PET-MAD-XS and PET-MAD-S (1.6), which have no spin, tried 14,139 structures, with the added atoms on the surface, in its bonds and beneath it. From the lowest, 400 more were tried on another learned potential. The lowest from a search that began on the surface as it was first made was a start and a candidate too. The lowest structures at a neighbouring coverage (after a further search) and with other added elements were also tried here, first on a learned potential. The structure shown was missed by this coverage's own search, and found by a further search from a neighbouring coverage's lowest. The surface's own atoms could move, but none was added or lost. A structure didn't count if a molecule had come off (but for a hydride that hydrogen bonds hold), if two like added atoms had bonded, if one lay among the held atoms, or if it stood over 6 Å above the starting top. DFT calculated 22 of them and relaxed 16, with PET-MAD-S choosing the optimiser's steps. The lowest in this cell needn't be the real surface's form, nor one that it can reach.", "known_errors": "This surface's values haven't been checked against measurements. On elemental metals, r²SCAN+rVV10 overbound 14 measured adatoms by a mean 12% of their bonds (0.41 eV), and RPBE erred by 5%. Against nine measured enthalpies of reactions among main-group gases, the bare electronic energies were off by a mean 2% (0.16 eV) in r²SCAN+rVV10, 8% in RPBE, 5% in rev-vdW-DF2 and 2% in HSE06. Against four of tungsten's fluorides, which also lack spin–orbit coupling, r²SCAN+rVV10 overbound by a mean 7% (0.9 eV). Removal energies haven't been checked against measurements, and aren't etch rates. They can jump by several eV between coverages, with how well the hole heals. Of about 1,600 whose remaining atoms another calculation also reached, a fifth were over 10% lower with the rest in its lowest known form. RPBE's removal energies can be far below the others'. In one test each on Si, TiN and HfO₂, relaxing the slabs in RPBE at its own volume raised them by 1, 5 and 19% (up to 0.65 eV), which closed under a fifth of that difference. A second search, twice as hard and from another seed, ended over 0.05 eV a cell above or below the first in 3 of 78 plain overlayers, and in 33 of 76 rebuilt layers. Those 33 differed by a median 3% of the mean reaction energy (0.04 eV), and four by over 10%. On the same structures and one k-point, VASP differed from our DFT code by a mean 0.7% in both 173 reaction energies (0.01 eV) and 100 removal energies (0.03 eV). Lower structures can still have been missed. A rebuilt layer's shift of levels depends on the structure that its search ended in, which all the methods share. In 76 such layers a second search moved it by a mean 22% (0.24 eV) in r²SCAN+rVV10, and by up to 2 eV, with a change of sign. It moved 78 plain overlayers' shifts by a mean 4%, and seven of those by 0.05 to 0.5 eV.", "lowest_structure_in_r²SCAN+rVV10": "Back bonds broken in the cell: 11 (3 of them to the starting surface's bridging OH, NHₓ or F). Added atoms that lie beneath a neighbour, other than H on N, O or a halogen: 2. Atoms other than H, N, O, S and halogens that lie over 1.2 Å from the starting places that they best match: 2 Zn (up to 6.3 Å; 2 lifted by over 1.5 Å, and at most 3.2). Still whole: 0 of the 8 HCl. New bonds among the surface's own atoms: 1 Ga–O and 1 Zn–O. New bonds to the starting surface's terminal groups aren't counted, though those can take part. Formed, and still on the surface: 2 H₂O (1 bonded to an atom of the surface).", "reaction_energies_eV (negative is downhill)": [{"reaction": "HCl(g) → HCl(surface, split or whole)", "mean_from_the_starting_surface": {"r²SCAN+rVV10": -1.48, "RPBE": -0.89, "rev-vdW-DF2": -1.33, "HSE06": -1.24}, "methods_on_its_sign": "they agree", "mean_from_6_to_8_in_the_cell": {"r²SCAN+rVV10": -1.12, "RPBE": -0.69, "rev-vdW-DF2": -1.03, "HSE06": -0.95}}], "taking_off_an_atom": {"about": "The energy to take one atom of the surface into the gas, alone or with ligands from within 5 Å. PET-MAD-S ranked up to 12 unlike atoms that have enough within that reach, mostly with only their own and the nearest others, and DFT relaxed what the easiest of those left behind. That had no further search, so each value is an upper bound on its reaction's energy in this cell. A lone atom was taken from a modified site. Bonds and moves are net changes, since a like atom can drop into the hole. Only these products were tried.", "from_this_surface": [{"leaves_as": "InCl₃(g)", "its_unpaired_electrons_in_r²SCAN+rVV10": 0, "energy_eV": {"r²SCAN+rVV10": 3.74, "RPBE": 1.47, "rev-vdW-DF2": 3.13, "HSE06": 2.53}, "methods_on_the_sign": "they agree", "bonds_cut": {"In–O": 5, "In–Cl": 1, "Zn–Cl": 4}, "net_bonds_gained_by_the_rest": {"Ga–O": 2, "Zn–O": 2}, "its_ligands": "It had 1 of its 3 ligands, but by the net change it left 1 of those behind, and took 3 from other atoms.", "atoms_tried": 1, "largest_move_of_the_rest_Å": 2.29, "with_the_rest_in_its_lowest_known_form": {"about": "Another calculation reached a lower structure of the remaining atoms, by taking InCl₃ off the surface with added HCl (8 in the cell), in another structure of that surface. Getting there from this one may take several hops, which weren't calculated.", "energy_eV": {"r²SCAN+rVV10": 2.9, "RPBE": 1.13, "rev-vdW-DF2": 2.43, "HSE06": 1.92}}}, {"leaves_as": "GaCl₃(g)", "its_unpaired_electrons_in_r²SCAN+rVV10": 0, "energy_eV": {"r²SCAN+rVV10": 5.07, "RPBE": 1.83, "rev-vdW-DF2": 4.24, "HSE06": 3.55}, "methods_on_the_sign": "they agree", "bonds_cut": {"Ga–O": 3, "Zn–Cl": 2}, "net_bonds_gained_by_the_rest": {"Zn–O": 1}, "its_ligands": "It had 1 of its 3 ligands, and took 2 from other atoms.", "atoms_tried": 2, "largest_move_of_the_rest_Å": 3.57}, {"leaves_as": "ZnCl₂(g)", "its_unpaired_electrons_in_r²SCAN+rVV10": 0, "energy_eV": {"r²SCAN+rVV10": 2.3, "RPBE": 1.07, "rev-vdW-DF2": 1.93, "HSE06": 1.76}, "methods_on_the_sign": "they agree", "bonds_cut": {"Zn–O": 1, "Zn–Cl": 1}, "its_ligands": "It had 2 of its 2 ligands already.", "atoms_tried": 3, "largest_move_of_the_rest_Å": 0.53, "with_the_rest_in_its_lowest_known_form": {"about": "Another calculation reached a lower structure of the remaining atoms, by taking ZnCl₂ off the surface with added HCl (8 in the cell), in another structure of that surface. Getting there from this one may take several hops, which weren't calculated.", "energy_eV": {"r²SCAN+rVV10": 1.75, "RPBE": 0.42, "rev-vdW-DF2": 1.43, "HSE06": 1.1}}}, {"leaves_as": "H₂O(g)", "its_unpaired_electrons_in_r²SCAN+rVV10": 0, "energy_eV": {"r²SCAN+rVV10": 0.84, "RPBE": 0.33, "rev-vdW-DF2": 0.75, "HSE06": 0.59}, "methods_on_the_sign": "they agree", "its_ligands": "It had 2 of its 2 ligands already.", "atoms_tried": 10, "largest_move_of_the_rest_Å": 0.57}]}, "the_modified_layer": {"about": "All in r²SCAN+rVV10, as means over each group. For the surface's own atoms, two numbers are the values before and after the modification. Bonds are judged by distance. A back bond joins two of the starting surface's atoms, other than H and terminal groups, and counts as broken once it's 25% longer or another atom has gone into it. ICOHP (more negative for a stronger covalent bond, and not a bond energy) and the bond order ICOBI come from our DFT code's own, still provisional projection, and compare only between bonds of the same elements. Bader's charges are left out where their basins are in doubt. Löwdin's depend on the projection, and show only trends.", "added_atoms": [{"atoms": "2 Cl, bonded to 1 Zn, with at least one of those over 0.6 Å above it", "height_over_those_Å": -1.29, "Bader_charge_e": -0.67, "Löwdin_charge_e": -0.54, "Cl–Zn": {"length_Å": 2.242, "range_Å": [2.21, 2.28], "ICOHP_eV": -1.99, "ICOBI": 0.29}}, {"atoms": "2 Cl, bonded to 1 Zn", "height_over_those_Å": 1.64, "Bader_charge_e": -0.66, "Löwdin_charge_e": -0.59, "Cl–Zn": {"length_Å": 2.176, "ICOHP_eV": -2.37, "ICOBI": 0.36}}, {"atoms": "2 Cl, bonded to 1 Ga", "height_over_those_Å": 1.82, "Bader_charge_e": -0.61, "Löwdin_charge_e": -0.27, "Cl–Ga": {"length_Å": 2.166, "range_Å": [2.14, 2.2], "ICOHP_eV": -6.95, "ICOBI": 0.86}}, {"atoms": "1 Cl, bonded to 1 In and 1 Zn", "height_over_those_Å": 0.98, "Bader_charge_e": -0.62, "Löwdin_charge_e": -0.42, "Cl–In": {"length_Å": 2.554, "ICOHP_eV": -4.01, "ICOBI": 0.53}, "Cl–Zn": {"length_Å": 2.343, "ICOHP_eV": -1.5, "ICOBI": 0.22}}, {"atoms": "1 Cl, bonded to 2 Zn", "height_over_those_Å": 0.84, "Bader_charge_e": -0.65, "Löwdin_charge_e": -0.61, "Cl–Zn": {"length_Å": 2.337, "range_Å": [2.3, 2.38], "ICOHP_eV": -1.61, "ICOBI": 0.22}}, {"atoms": "8 H, bonded to 1 O", "height_over_those_Å": 0.59, "Bader_charge_e": 0.63, "Löwdin_charge_e": 0.4, "H–O": {"length_Å": 0.987, "range_Å": [0.96, 1.03], "ICOHP_eV": -8.96, "ICOBI": 0.72}}], "lowest_and_highest_added_atom_over_the_starting_top_Å": [-4.91, 3.26], "mean_distance_to_the_nearest_like_added_atom_Å": {"H": 3.21, "Cl": 3.54}, "the_surface's_atoms": [{"atoms": "2 Ga, bonded to 1 Cl of the added atoms", "rise_Å": 0.14, "Bader_charge_e": [1.92, 1.89], "change_of_Löwdin_charge_e": -0.11, "back_bonds_an_atom": {"before": 3.5, "kept": 3.0, "broken": 0.5}, "kept_back_bonds": {"to": "O", "length_Å": [1.843, 1.861], "ICOHP_eV": [-6.37, -5.7], "ICOBI": [0.684, 0.6]}}, {"atoms": "1 In, bonded to 1 Cl of the added atoms", "rise_Å": 0.53, "Bader_charge_e": [1.98, 1.95], "change_of_Löwdin_charge_e": -0.1, "back_bonds_an_atom": {"before": 6.0, "kept": 5.0, "broken": 1.0}, "kept_back_bonds": {"to": "O", "length_Å": [2.182, 2.192], "ICOHP_eV": [-3.54, -3.41], "ICOBI": [0.421, 0.405]}}, {"atoms": "6 O, bonded to 1 H of the added atoms", "rise_Å": -0.15, "Bader_charge_e": [-1.29, -1.29], "change_of_Löwdin_charge_e": 0.17, "back_bonds_an_atom": {"before": 3.0, "kept": 2.2, "broken": 0.8}, "kept_back_bonds": {"to": "Ga, In, Zn", "length_Å": [1.899, 1.957], "ICOHP_eV": [-5.25, -4.27], "ICOBI": [0.572, 0.446]}}, {"atoms": "2 lifted O, bonded to 1 H of the added atoms", "rise_Å": 2.09, "Bader_charge_e": [-1.24, -1.21], "change_of_Löwdin_charge_e": 0.18, "back_bonds_an_atom": {"before": 1.0, "kept": 0.0, "broken": 1.0}}, {"atoms": "2 Zn, bonded to 1 Cl of the added atoms", "rise_Å": 0.11, "Bader_charge_e": [1.35, 1.32], "change_of_Löwdin_charge_e": -0.02, "back_bonds_an_atom": {"before": 4.5, "kept": 3.5, "broken": 1.0}, "kept_back_bonds": {"to": "O", "length_Å": [2.029, 2.02], "ICOHP_eV": [-1.54, -1.51], "ICOBI": [0.196, 0.19]}}, {"atoms": "1 lifted Zn, bonded to 2 Cl of the added atoms", "rise_Å": 3.15, "Bader_charge_e": [1.34, 1.28], "change_of_Löwdin_charge_e": -0.05, "back_bonds_an_atom": {"before": 4.0, "kept": 1.0, "broken": 3.0}, "kept_back_bonds": {"to": "O", "length_Å": [1.937, 1.957], "ICOHP_eV": [-2.15, -1.97], "ICOBI": [0.275, 0.251]}}, {"atoms": "1 lifted Zn, bonded to 3 Cl of the added atoms", "rise_Å": 3.05, "Bader_charge_e": [1.33, 1.2], "change_of_Löwdin_charge_e": -0.11, "back_bonds_an_atom": {"before": 4.0, "kept": 0.0, "broken": 4.0, "new": {"O": 1.0}}}], "broken_back_bonds_in_the_cell": 11, "held_by_hydrogen_bonds_alone": {"H₂O": 1}}, "levels_eV": {"about": "The edges are the highest filled and lowest empty levels on the mesh, from the vacuum over the top face. The whole slab's are often states of its untreated back, so the upper half's take only levels with a third or more of their weight above about the starting slab's middle, and can jump by 1 eV or more as a level crosses that share. They are a thin slab's, which may be surface states, and aren't the bulk's ionisation energy or electron affinity.", "edges": {"r²SCAN+rVV10": {"before": {"whole_slab": [-6.23, -4.21], "upper_half": [-6.33, -4.21]}, "after": {"whole_slab": [-7.69, -5.8], "upper_half": [-7.69, -5.02]}}, "HSE06": {"before": {"whole_slab": [-6.98, -3.91], "upper_half": [-7.24, -3.91]}, "after": {"whole_slab": [-8.35, -5.55], "upper_half": [-8.35, -4.26]}}}, "rise_of_the_vacuum_level_over_the_held_atoms'_potential": {"r²SCAN+rVV10": 1.71, "RPBE": 1.71, "rev-vdW-DF2": 1.61, "HSE06": 1.76}}, "other_structures": {"others_that_r²SCAN+rVV10_relaxed_to_within_0.01_to_0.2_eV_a_cell": 5, "some_with_other_sites_or_bonds (which needn't be the next lowest)": [{"r²SCAN+rVV10_energy_above_this_one_eV_a_cell": 0.06, "added_atoms": "8 H bonded to 1 O; 2 Cl bonded to 1 Ga; 2 Cl bonded to 1 Zn; 2 Cl bonded to 1 Zn, with at least one of those over 0.6 Å above it; 1 Cl bonded to 1 In and 1 Zn, with at least one of those over 0.6 Å above it; 1 Cl bonded to 2 Zn, with at least one of those over 0.6 Å above it. Broken bonds of the surface's own: 10. New ones: 1."}, {"r²SCAN+rVV10_energy_above_this_one_eV_a_cell": 0.13, "added_atoms": "8 H bonded to 1 O; 4 Cl bonded to 1 Zn; 1 Cl bonded to 1 Ga; 1 Cl bonded to 1 Ga and 1 Zn; 1 Cl bonded to 1 In; 1 Cl bonded to 1 Zn, with at least one of those over 0.6 Å above it. Broken bonds of the surface's own: 9. New ones: 3."}]}, "structure": {"about": "Relaxed in r²SCAN+rVV10, in Cartesian Å, and without its 33 deepest atoms.", "cell": [[10.829, 0.0, 0.0], [0.318, 10.751, 0.0], [0.0, 0.0, 32.0]], "added": ["Cl 3.15 5.43 17.21", "H 4.13 6.88 15.81", "H 10.25 7.37 15.70", "Cl 2.06 2.32 14.79", "Cl 7.55 7.48 14.59", "Cl 5.23 3.98 14.49", "Cl 9.60 9.89 13.55", "H 10.43 6.89 13.51", "H 6.64 5.04 13.30", "Cl 2.12 8.90 13.09", "Cl 5.85 10.19 12.96", "Cl 4.67 6.70 11.59", "H 10.40 8.86 11.44", "H 3.75 1.11 10.83", "H 3.70 7.51 9.73", "H 6.17 9.79 9.04"], "others": ["Zn 3.14 4.33 15.33", "O 10.99 7.37 15.08", "O 4.37 7.41 15.01", "H 5.34 7.41 14.94", "H 0.34 8.30 14.88", "H 1.61 6.16 14.75", "O 2.16 5.63 14.14", "H 0.84 4.65 13.62", "Zn 3.33 6.97 13.33", "H 9.48 3.12 13.04", "O 0.28 4.12 13.00", "H 4.06 3.68 12.89", "H 3.27 0.45 12.71", "O 10.04 6.66 12.64", "O 7.32 5.21 12.61", "Ga 8.20 6.85 12.60", "O 8.79 2.67 12.51", "In 1.63 2.59 12.29", "Zn 9.25 0.80 12.14", "O 3.54 3.59 12.06", "O 2.79 0.80 11.94", "Ga 10.83 5.24 11.48", "Ga 7.91 3.90 11.44", "O 0.22 1.20 11.36", "Ga 7.08 9.58 11.32", "Zn 1.74 10.26 11.18", "O 7.83 7.89 11.13", "O 6.44 2.97 10.84", "O 7.96 0.14 10.79", "O 1.30 6.39 10.78", "O 9.13 5.13 10.74", "H 1.02 7.32 10.70", "O 10.99 8.98 10.67", "Ga 4.65 3.30 10.63", "O 1.02 3.84 10.47", "O 4.13 1.58 9.99", "O 6.09 9.09 9.76", "In 10.69 2.15 9.53", "In 7.26 1.52 9.43", "O 8.81 3.03 9.33", "O 2.43 10.34 9.32", "O 4.16 4.39 9.29", "In 2.25 5.25 9.27", "Ga 7.17 7.57 9.23", "O 7.10 5.72 9.16", "Ga 10.25 9.31 9.03", "O 3.22 7.31 8.90", "Ga 8.76 4.91 8.79", "Ga 2.81 1.14 8.70", "O 9.89 0.32 8.52", "O 8.78 8.28 8.38", "O 1.47 2.32 8.24", "Zn 5.76 4.62 8.20", "O 10.42 5.43 8.19", "O 6.58 0.11 8.02", "Zn 2.42 8.98 7.97", "O 6.47 2.80 7.96", "O 0.57 8.50 7.82", "O 6.29 7.77 7.38", "Zn 4.38 7.15 7.38", "O 2.18 5.18 7.18", "O 3.68 0.93 7.12", "In 0.57 3.85 6.89", "In 10.23 7.10 6.84", "In 7.68 9.35 6.78", "Zn 8.08 2.97 6.75", "O 9.91 2.41 6.73", "Ga 10.22 0.60 6.68", "O 8.09 4.94 6.62", "In 5.63 1.43 6.60", "O 4.99 5.46 6.58", "O 3.44 8.63 6.24"]}, "run_times": ["r²SCAN+rVV10 relaxation of the starting surface in our DFT code, with other functionals' single points, 2 runs (105 atoms): 732 to 1,729 s each on 16 vCPUs (AMD EPYC, Intel Xeon).", "r²SCAN+rVV10 relaxations of a gas in our DFT code, with other functionals' single points, 5 runs (2 to 4 atoms): 89 to 800 s each on 8 vCPUs (AMD EPYC, Intel Xeon).", "relaxations with the treatment undone, on the learned potential PET-MAD-S (1.6): 68 s on 16 vCPUs (Intel Xeon 6975P-C).", "HSE06 single points in our DFT code, from r²SCAN+rVV10's states (105 atoms): 1,409 s on 32 vCPUs (AMD EPYC 9755).", "basin hopping on the learned potentials PET-MAD-XS and PET-MAD-S (1.6), 3 runs (121 atoms): 3,036 to 5,257 s each on 16 vCPUs (AMD EPYC).", "random changes to structures, with no calculation, 2 runs: 6 to 7 s each on 4 vCPUs (AMD EPYC, Intel Xeon).", "relaxations with a learned potential, and not DFT, 4 runs (121 atoms): 2 to 47 s each on one shared H100.", "r²SCAN+rVV10 relaxations of a coverage's candidates in our DFT code, with other functionals' single points, 2 runs (121 atoms): 824 to 6,090 s each on 16 vCPUs (Intel Xeon, Intel Xeon 6975P-C).", "r²SCAN+rVV10 relaxations of the surfaces that products leave behind, in our DFT code, with other functionals' single points (118 atoms): 3,906 s on 16 vCPUs (AMD EPYC 9755).", "HSE06 single points in our DFT code, from r²SCAN+rVV10's states (121 atoms): 173 s on one H100."]}